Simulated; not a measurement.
{"formula": "La2MnRhSi4", "space_group": "Amm2", "property": "relaxed structure and formation energy", "method": {"name": "r²SCAN", "program": "dft", "known_error": "On magnetic metals in our tests, it missed measured formation enthalpies by 0.08 eV per atom and volumes by 2% on average. Its competing phases and elements may have used any of our builds. Put on one zero, their energies agreed within 0.13 meV per atom in nine of ten, but about one magnetic run in fifty ended in another state."}, "notes": ["A learned potential took the relaxation's first steps, and DFT finished it. No distortion of lower symmetry was looked for, except any that an order of spins or orbitals brings, so the crystal may be unstable against one.", "The hull is built from a list of measured and predicted phases of these elements, in the same method. Most of those were relaxed by a learned potential and then loosely by DFT, which in a few left the potential's cell as it was.", "In our tests the cohesive energies of 22 transition metals missed by 0.4 eV per atom on average, and a compound carries its elements' errors in proportion.", "The states at the Fermi level are averaged over about 0.1 eV.", "A label such as La1 counts that element's sites, in the structure's order.", "The formation energy is relative to double hcp La, antiferromagnetic δ-Mn (lower in r²SCAN than its usual form), fcc Rh and diamond Si.", "Our list of phases has no other structure of this formula, so none was compared.", "r²SCAN can give a metal moments that are too large, or that the real one lacks, and can choose the wrong order."], "values": {"formation_energy_eV_per_atom": -0.822, "energy_above_hull_meV_per_atom": 16, "cohesive_energy_eV_per_atom": 5.22, "band_gap_eV": 0.0, "states_at_fermi_level_per_eV_per_atom": 0.43, "unenhanced_sommerfeld_coefficient_mJ_per_K2_per_mol_of_atoms": 1.01, "density_g_per_cm3": 5.94, "volume_Å3_per_atom": 19.14, "magnetic_order": "antiferromagnetic", "kind_of_order_is_decided_in_this_method": true, "net_moment_μB_per_formula_unit": 0.0, "dimensions_of_bonding": 3, "is_polar": true, "nearest_neighbours_Å": {"Si–Si": 2.41, "Mn–Si": 2.45, "Rh–Si": 2.45, "La–Si": 3.18}, "neighbours": {"La1 and La2": "10 Si at 3.18 to 3.23 Å, 2 Rh at 3.30 to 3.37 Å and 2 Mn at 3.30 to 3.37 Å", "Mn": "4 Si (2 at 2.45 and 2 at 2.47 Å), 4 Rh at 2.96 Å and 4 La (2 at 3.30 and 2 at 3.37 Å)", "Rh": "4 Si (2 at 2.45 and 2 at 2.47 Å), 4 Mn at 2.96 Å and 4 La (2 at 3.30 and 2 at 3.37 Å)", "Si1 and Si4": "3 Si at 2.41 to 2.47 Å and 6 La at 3.18 to 3.20 Å", "Si2 and Si3": "2 Rh at 2.45 to 2.47 Å, 1 Si at 2.44 to 2.47 Å, 2 Mn at 2.45 to 2.47 Å and 4 La at 3.23 Å"}, "lowest_mixture_of_other_formulas": [{"formula": "La2RhSi3", "space_group": "P6/mmm", "share_of_atoms": 0.375, "formation_energy_eV_per_atom": -0.989, "structure_is_from": "the Materials Project"}, {"formula": "LaMn2Si2", "space_group": "I4/mmm", "share_of_atoms": 0.312, "formation_energy_eV_per_atom": -0.631, "structure_is_from": "the Materials Project"}, {"formula": "LaRhSi3", "space_group": "I4mm", "share_of_atoms": 0.312, "formation_energy_eV_per_atom": -0.863, "structure_is_from": "the Materials Project"}], "energy_above_that_mixture_meV_per_atom": 16}, "structure": {"cell": {"a": 4.139, "b": 4.239, "c": 17.456}, "sites": [["La", "2a", 0, 0, 0], ["La", "2b", 0.5, 0, 0.2029], ["Mn", "2a", 0, 0, 0.3501], ["Rh", "2b", 0.5, 0, 0.853], ["Si", "2a", 0, 0, 0.6362], ["Si", "2a", 0, 0, 0.7774], ["Si", "2b", 0.5, 0, 0.4256], ["Si", "2b", 0.5, 0, 0.5655]], "relaxed_in": "r²SCAN", "before_relaxation": {"source": "a calculated one from the Open Quantum Materials Database", "space_group": "Amm2", "cell": {"a": 4.122, "b": 4.258, "c": 17.092}, "sites": [["La", "2a", 0, 0, 0], ["La", "2b", 0.5, 0, 0.2094], ["Mn", "2a", 0, 0, 0.3542], ["Rh", "2b", 0.5, 0, 0.8549], ["Si", "2a", 0, 0, 0.6407], ["Si", "2a", 0, 0, 0.7894], ["Si", "2b", 0.5, 0, 0.4189], ["Si", "2b", 0.5, 0, 0.5665]]}}, "run_times": {"relaxation_and_ground_state": ["The learned potential PET-OMat, first guess at the structure, which DFT may not use (8 atoms): 11 s on 4 vCPUs (AMD EPYC).", "r²SCAN single point, 5 runs (8 atoms, spin-polarised): from 13 s (64 k-points) to 32 s (384 k-points, light settings) on 4 vCPUs (AMD EPYC), summing to 2.0 min.", "r²SCAN single point, 9 runs (spin-polarised): from 12 s (16 atoms, 160 k-points, light settings) to 54 s (16 atoms, 294 k-points) on 16 vCPUs (AMD EPYC), summing to 3.6 min.", "r²SCAN relaxation, 2 runs (spin-polarised): 17 s (8 atoms, 270 k-points, 7 steps) and 35 s (16 atoms, 140 k-points, 5 steps) on 16 vCPUs (AMD EPYC).", "r²SCAN single point with band energies (16 atoms, 294 k-points, bands at 190 k-points, spin-polarised): 89 s on 16 vCPUs (AMD EPYC).", "Together these used 1.7 vCPU-hours."]}}